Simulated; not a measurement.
{"formula": "La6Si2Te3S", "space_group": "C2/m", "property": "electric field gradients and quadrupole couplings", "method": {"name": "r²SCAN+rVV10", "program": "dft", "known_error": "In our tests on 74 crystals, 83 quadrupole couplings of various elements lay typically 10% from the measured ones, and within 25% four times in five, though small ones can be far off."}, "notes": ["The gradients are for atoms at rest. Vzz is the tensor's principal value of largest size. A coupling is the size of eQVzz/h, for the isotope's tabulated quadrupole moment Q (Stone, IAEA, INDC(NDS)-0833, 2021). A site's number counts its element's sites in the structure's order.", "Spin–orbit coupling is left out, which can move the gradients at and beside Te. In our tests it moved some heavy elements' by next to nothing, and Bi's in Bi₂Se₃ by over half."], "caution": "Some of these results are doubtful; see the notes after them.", "structure": {"cell": {"a": 19.575, "b": 4.419, "c": 8.999, "beta": 105.12}, "sites": [["La", "4i", 0.1613, 0, 0.599], ["La", "4i", 0.1725, 0, 0.0683], ["La", "4i", 0.4927, 0, 0.2643], ["Si", "4i", 0.3357, 0, 0.1713], ["Te", "2a", 0, 0, 0], ["Te", "4i", 0.3343, 0, 0.6662], ["S", "2c", 0, 0, 0.5]], "relaxed_in": "r²SCAN+rVV10", "starting_structure": "a calculated one from the Alexandria database"}, "values": {"sites": {"La1": {"Vzz_1e21_V_per_m2": 7.29, "asymmetry": 0.13, "Vzz_axis": "along its bonds to S and Te", "isotope": "139La", "quadrupole_coupling_size_MHz": 36.3, "highest_NQR_line_MHz": 7.76}, "La2": {"Vzz_1e21_V_per_m2": 0.86, "asymmetry": 0.67, "Vzz_axis": "at 63° to its shortest bond (to Si)", "isotope": "139La", "quadrupole_coupling_size_MHz": 4.29, "highest_NQR_line_MHz": 0.877}, "La3": {"Vzz_1e21_V_per_m2": -7.41, "asymmetry": 0.03, "Vzz_axis": "along its bonds to Si and Te", "isotope": "139La", "quadrupole_coupling_size_MHz": 36.9, "highest_NQR_line_MHz": 7.91}, "Si": {"Vzz_1e21_V_per_m2": 0.29, "asymmetry": 0.71}, "Te1": {"Vzz_1e21_V_per_m2": 2.73, "asymmetry": 0.78}, "Te2": {"Vzz_1e21_V_per_m2": 1.67, "asymmetry": 0.89}, "S": {"Vzz_1e21_V_per_m2": -0.86, "asymmetry": 0.26, "isotope": "33S", "quadrupole_coupling_size_MHz": 1.44, "highest_NQR_line_MHz": 0.73}}}, "ground_state": {"method": "r²SCAN+rVV10", "program": "dft", "energy_above_hull_meV_per_atom": 19, "magnetic_order": "none"}, "notes_on_the_results": {"notes": ["At Si, Te1, Te2 and S, a coarser mesh of k-points may change the gradient by up to a quarter, or by 0.04 × 10²¹ V/m² where it is small.", "Where the asymmetry is near 1, Vzz's sign and axis say little."]}, "run_times": {"this_property": ["r²SCAN+rVV10 single point with electric field gradients, 2 runs (12 atoms): 22 s (288 k-points) and 31 s (525 k-points) on 16 vCPUs (AMD EPYC)."]}}